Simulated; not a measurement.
{"formula": "SeS", "space_group": "C2", "property": "quasiparticle band gap", "method": {"name": "G₀W₀ from r²SCAN, without phonons or spin–orbit coupling, but for the values that name the coupling", "program": "dft", "known_error": "In our tests on 44 semiconductors without heavy atoms, none an oxide, G₀W₀ from r²SCAN missed the measured band gap by 0.15 eV on average, and was more often too wide."}, "notes": ["For the gap with spin–orbit coupling, each band edge is moved as the coupling moves it in r²SCAN.", "Excitons absorb light below this gap: by some tens of meV in a covalent semiconductor, by up to several tenths of an eV in an oxide, and by 1 to 4 eV where molecular ions or separate groups, such as NO₂⁻ or VO₄³⁻, hold them.", "The DFT code gives the quasiparticle levels, and our own scripts extrapolate them in plane waves and k-points and interpolate them onto a denser mesh of k-points.", "Coordinates of k are in the reciprocal axes of the conventional cell."], "values": {"band_gap_eV": 2.68, "gap_type": "indirect", "valence_top_at": "near k = (0.45, 0, 0.01)", "conduction_bottom_at": "Γ", "least_direct_gap_eV": 2.78, "least_direct_gap_at": "near k = (0.43, 0, 0.06)", "numerical_error_eV": 0.05, "quasiparticle_weight_at_valence_top": 0.74, "quasiparticle_weight_at_conduction_bottom": 0.75, "gap_between_the_same_states_in_r²SCAN_eV": 1.74, "gap_between_the_same_states_with_bare_exchange_eV": 7.9, "band_gap_with_spin_orbit_eV": 2.64, "conduction_bottom_with_spin_orbit_at": "near k = (0.17, 0, 0)", "least_direct_gap_with_spin_orbit_eV": 2.73}, "structure": {"cell": {"a": 5.407, "b": 8.288, "c": 4.858, "beta": 94.71}, "sites": [["Se", "4c", 0.1917, 0, 0.4232], ["S", "4c", 0.171, 0.7974, 0.0883]], "relaxed_in": "r²SCAN+rVV10", "starting_structure": "a calculated one from the Alexandria database"}, "ground_state": {"method": "r²SCAN+rVV10", "program": "dft", "energy_above_hull_meV_per_atom": 46, "band_gap_eV": 1.73, "magnetic_order": "none"}, "notes_on_the_results": {"notes": ["G₀W₀ starts from r²SCAN without rVV10, whose gap on this structure is 1.74 eV.", "On 64 k-points, with the screening and the empty bands cut off at 100 eV, G₀W₀'s gap is an unconverged 2.65 eV. Extrapolating the mesh, from 24 and 64 points, changes that by +0.01 eV. Extrapolating the basis, by runs with harder PAW files and cutoffs of up to 260 eV on a coarser mesh, and by a remainder that is fitted to higher cutoffs in small cells, changes it by +0.02 eV. The numerical error is about ±0.05 eV, mostly from the basis."]}, "run_times": {"this_property": ["G₀W₀@r²SCAN quasiparticle energies with their ground state, 6 runs (4 atoms): from 7 s (2×2×2 k-mesh, 268 bands, 100 eV screening cutoff) to 36 s (4×4×4 k-mesh, 268 bands, 100 eV screening cutoff) on 4 vCPUs (AMD EPYC), summing to 1.8 min.", "r²SCAN+rVV10 single point with band energies, 2 runs (4 atoms, 96 k-points): 5 s (bands at 5 k-points) and 7 s (bands at 23 k-points) on 4 vCPUs (AMD EPYC).", "r²SCAN single point, 2 runs (4 atoms): 8 s (96 k-points) and 10 s (360 k-points) on 4 vCPUs (AMD EPYC).", "r²SCAN single point with band energies, 4 runs (4 atoms, 96 k-points): from 8 s (bands at 25 k-points) to 17 s (bands at 178 k-points) on 4 vCPUs (AMD EPYC), summing to 45 s.", "r²SCAN+SOC single point with band energies (4 atoms, 96 k-points, with a search for the band edges over many further k-points): 7 s on 16 vCPUs (AMD EPYC).", "r²SCAN single point with band energies (4 atoms, 96 k-points, bands at 4 k-points): 6 s on 4 vCPUs (AMD EPYC).", "Together these used 15 vCPU-minutes."]}}